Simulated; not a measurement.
{"formula": "SrPd3Zn9", "space_group": "C2/m", "property": "optical response and colour of a metal", "method": {"name": "r²SCAN", "program": "dft", "known_error": "In our tests on 21 metals, its reflectance near 633 nm missed the measured one by 4 percentage points in the median, but by 19 to 28 in copper, TiN and AuAl₂, and in an earlier test by 38 in VN."}, "notes": ["The spectrum is that of independent particles, without local fields or spin–orbit coupling. The free electrons' damping isn't calculated, but taken as 0.1 eV. The transitions between bands are smeared by 0.1 eV, and their lifetimes, which would smooth peaks and dips, are left out.", "A reflectance is a flat surface's at normal incidence, and the colour is that of its mirror reflection in daylight. They and ε are means over polarisations. The film is free-standing and has that mean ε, and the sunlight is AM1.5G. The sphere is far smaller than the wavelength, and a value for a range is a mean over photon energy.", "The lowest plasmon is taken as the first energy at which ε₁ rises through zero with an ε₂ under 2, or under 5 if that zero is sharp. The strongest peak of energy loss can lie far higher. Over 8 eV ε₁ often grazes zero, so the plasmon can be many eV wide, and another zero could have counted. Its energy hasn't been tested against measurement."], "structure": {"cell": {"a": 5.298, "b": 12.513, "c": 6.788, "beta": 111.04}, "sites": [["Sr", "2a", 0, 0, 0], ["Pd", "2c", 0, 0, 0.5], ["Pd", "4e", 0.25, 0.25, 0], ["Zn", "2d", 0, 0.5, 0.5], ["Zn", "8j", 0.1078, 0.386, 0.2283], ["Zn", "8j", 0.1518, 0.1797, 0.3479]], "relaxed_in": "r²SCAN", "starting_structure": "a calculated one from the Alexandria database"}, "values": {"unscreened_plasma_energy_of_free_electrons_eV": 5.03, "least_unscreened_plasma_energy_over_polarisations_eV": 4.46, "polarisation_of_plasmon_and_onset": "in the direction in which the crystal conducts best", "lowest_plasmon_eV": 10.94, "interband_onset_eV": null, "reflectance_percent": {"450 nm": 61, "550 nm": 70, "633 nm": 74, "650 nm": 75}, "permittivity_at_633_nm": {"ε1": -15, "ε2": 12}, "interband_ε2": {"0.5 eV": 160, "0.75 eV": 83, "1 eV": 46, "1.25 eV": 28, "1.5 eV": 18, "2 eV": 11, "3 eV": 8.0, "5 eV": 4.9}, "plasmonic_quality_−ε1/ε2_at_633_nm": 1.2, "colour_CIELAB": {"L*": 87, "a*": 0, "b*": 8, "C*": 8}, "sunlight_absorbed_by_an_opaque_piece_percent": 24, "daylight_through_a_10_nm_film_percent": 33, "width_of_hyperbolic_range_eV": 0.0, "absorption_of_a_small_sphere_in_water_um2_per_um3": {"400 to 700 nm": 22, "700 to 1350 nm": 2.7}, "mean_interband_ε2_from_800_to_2500_nm": 58}, "ground_state": {"method": "r²SCAN", "program": "dft", "energy_above_hull_meV_per_atom": 56, "magnetic_order": "none"}, "notes_on_the_results": {"notes": ["The free electrons' plasma energy is 5.03 eV (5.6 along c, 4.9 along b and 4.5 perpendicular to the bc plane). The plasmon is given for light polarised in the direction in which the crystal conducts best. With the transitions between bands, the lowest plasmon lies at 10.94 eV, where that polarisation's ε₁ rises through zero and ε₂, with the free electrons' part, is 1.4.", "For light polarised in the direction in which the crystal conducts best, the ε₂ of the transitions between bands is already over 1 at 0.3 eV, the lowest energy that is looked at, so no onset is given. A clear window, in which it stays under 1 just above the plasmon, is looked for only where the plasmon lies under 5 eV.", "At 633 nm, by axis, ε is −18 + 11i along b, −18 + 11i at 7° from c and −7.8 + 14i nearly perpendicular to the bc plane. Depending on the polarisation, the reflectance runs from 62 to 80%, a contrast of 19 points by the unrounded values.", "The absorption of a small sphere of it in water has no strong, clear peak between 0.5 and 5 eV, but rises to 103 μm² per μm³ by 5 eV. The sphere's plasmon needs ε₁ near −3.5 and a small ε₂."]}, "run_times": {"this_property": ["r²SCAN single point with independent-particle optics (13 atoms, 375 k-points, 170 bands, k·p interpolation between the k-points): 81 s on 16 vCPUs (AMD EPYC)."]}}